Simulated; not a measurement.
{"material": "amorphous SiO₂/largely crystalline HfO₂ with an oxide layer of 75% Mg and 25% Sr", "family": "dipole layers between amorphous silica and largely crystalline hafnia", "design": {"dopant": "Sr", "codopant": "Mg", "share": 75}, "added_cations_1e14_per_cm2": {"Mg": 5.44, "Sr": 1.81}, "method": "Learned potentials made this structure. NEP89 quenched the two films, and PET-MAD relaxed them, and then, with every mass set to 25 u, melted the middle of the stack at 5000 K, held it at 3200 K for 4.5 ps, cooled it to 1400 K in 9 ps and then to 100 K, and relaxed it. r²SCAN at 500 eV (PAW, Γ point, dipole correction) then relaxed it for up to 12 steps, towards 0.12 eV/Å. Atoms tagged 0 stayed where the potentials put them, and those tagged 2 moved as one body. The undoped stacks' and crystalline oxides' values were calculated beforehand in the DFT code, with the same PAW files. A threshold shift is the vacuum step of a blank, which is the same stack with a layer of HfO₂, less this stack's.", "check_against_measurements": "This method missed its check: for six elements, differences between mean shifts were 0.32 V off, where 0.25 was allowed and predicting no change gives 0.44. That supports a large change's direction, and not its size. The other quantities are unchecked. Measured with Sr alone, in other stacks: the most negative of five caps of unknown dose (Kirsch et al., Applied Physics Letters, 2008), whose shifts were 0.25 to 0.6 V in size (Sivasubramani et al., VLSI Symposium 2007).", "limits": "There is no silicon channel, gate metal or fixed charge, and the layer was put at the interface by hand. The potentials have no explicit long-range electrostatics. PET-MAD's energies favour large dipoles more than r²SCAN's do, so it probably exaggerates differences between layers. The slab's free faces can set its gap. The melt's height is fixed by an assumed volume for each oxide, which the added thickness mostly repeats.", "note": "This is one small glass. Its step scatters from glass to glass by 0.6 to 1.2 V, depending on the layer, so only the mean of many is a prediction. A state's shares are as the DFT code divides it among the atoms, and another division would give other shares.", "zero_of_the_shifts": "The blank only adds HfO₂ to HfO₂, which should shift nothing, yet its vacuum step lies 0.26 ± 0.05 V from that of the stack with no layer, for an unknown cause. So the zero of these shifts is unsure by about that much, and those from the blank were mostly more negative than the measured ones.", "threshold_shift_of_all_cells_V": {"mean": -0.595, "standard_error": 0.08, "cells": 128, "mean_from_the_stack_with_no_layer": -0.33}, "r2SCAN": {"vacuum_step_hafnia_less_silica_eV": -2.172, "slab_gap_eV": 3.446, "highest_filled_state_shares": {"O": 0.94, "Si": 0.04, "Hf": 0.0, "Mg": 0.02, "Sr": 0.0}, "lowest_empty_state_shares": {"O": 0.4, "Si": 0.0, "Hf": 0.6, "Mg": 0.0, "Sr": 0.0}, "threshold_shift_V": 0.833, "largest_force_left_eV_per_angstrom": 0.117, "dopants": {"Mg": {"effective_coordination_number": 4.66, "oxygen_bond_angstrom": 2.036, "share_of_its_oxygens_on_Si": 0.41, "share_of_its_oxygens_on_Hf": 0.68}, "Sr": {"effective_coordination_number": 6.24, "oxygen_bond_angstrom": 2.635, "share_of_its_oxygens_on_Si": 0.71, "share_of_its_oxygens_on_Hf": 0.5}}, "Si_O_Si_bridges": 41, "oxygens_on_one_Si": 14, "O_O_bonds": 0}, "structure_from_the_learned_potentials": {"cell_angstrom": [10.5, 10.5, 29.0], "elements": "O Si O O O O Si O O O Si O O O Si O O Si O Si O Si O O O Si O Si Si O Si Si O O O O Si O O O O O Si O O O O O Si Si Si Si O O O O O O O O Si O O Si Si Si O O Si O Si O Hf O O O Hf Hf Hf O O O Hf Hf O O O Hf Hf O O Hf O O O O Hf O O Hf Hf Hf O O O O O O Hf O Hf O O O O O Hf O Hf Hf O Hf O Hf O O O O O O Hf O Hf O O O O O Hf Hf O O O O O Mg O Mg Mg O O O Sr Mg O O Mg O Mg Sr", "tags": "1010111101100101101110101000101111011100001000010010101001000001011011002222222111221221121211111221122211222111212121212121212122112212121112111111111111111111", "positions_angstrom": [[5.43, 5.204, 15.864], [9.276, 6.598, 9.134], [3.286, 8.538, 14.212], [2.996, 5.014, 5.417], [6.168, 2.258, 11.354], [10.309, 7.333, 15.117], [8.44, 0.939, 13.143], [1.921, 0.294, 13.259], [1.563, 6.036, 7.148], [8.822, 6.317, 10.658], [0.962, 1.538, 12.746], [9.256, 2.443, 7.701], [2.486, 1.594, 9.141], [5.824, 9.767, 16.318], [8.118, 1.306, 7.59], [5.866, 10.274, 10.561], [9.386, 9.51, 16.206], [5.619, 5.34, 8.688], [4.049, 6.233, 12.415], [4.531, 9.38, 10.513], [5.668, 3.753, 13.678], [3.418, 9.474, 7.671], [3.215, 4.631, 14.313], [8.483, 7.932, 8.615], [1.413, 2.909, 13.436], [4.455, 5.193, 6.12], [5.246, 6.572, 5.757], [1.819, 4.564, 6.484], [4.611, 4.135, 14.908], [4.248, 5.209, 7.778], [3.272, 9.926, 13.342], [1.64, 2.71, 10.023], [1.168, 6.016, 13.151], [2.546, 3.76, 10.772], [0.328, 7.123, 9.08], [6.67, 6.784, 12.188], [9.068, 7.928, 16.041], [0.843, 1.751, 11.131], [0.644, 3.569, 8.988], [4.739, 2.2, 7.834], [10.146, 8.079, 6.706], [4.772, 8.794, 7.095], [8.038, 5.885, 11.985], [6.522, 4.073, 8.169], [7.016, 1.912, 6.556], [3.622, 9.763, 9.274], [6.17, 6.789, 8.216], [3.668, 9.551, 11.838], [5.922, 2.996, 7.078], [5.887, 7.631, 6.842], [6.889, 1.008, 10.555], [8.675, 8.676, 7.19], [10.027, 1.014, 13.331], [8.685, 10.321, 7.239], [8.106, 0.601, 11.57], [0.257, 4.085, 6.381], [2.465, 3.141, 7.005], [7.847, 2.459, 13.474], [2.119, 8.528, 7.524], [7.323, 1.287, 9.005], [10.026, 3.853, 7.835], [3.101, 0.407, 6.938], [5.366, 3.873, 5.818], [5.19, 6.516, 11.371], [0.922, 7.451, 7.587], [6.707, 3.199, 12.558], [7.516, 4.381, 11.831], [9.201, 5.213, 8.235], [10.417, 5.995, 14.126], [5.437, 5.328, 10.281], [3.167, 1.871, 7.686], [7.318, 8.254, 6.352], [9.742, 2.502, 22.054], [8.387, 9.506, 23.514], [3.136, 6.002, 23.524], [8.387, 6.002, 23.515], [9.755, 6.001, 22.047], [7.086, 4.25, 23.153], [9.755, 9.503, 22.045], [1.758, 6.27, 19.047], [0.964, 1.887, 16.301], [7.303, 9.867, 18.718], [1.84, 7.752, 23.154], [7.092, 7.753, 23.145], [1.294, 8.442, 17.319], [8.328, 0.766, 21.564], [5.937, 2.504, 23.582], [0.417, 2.626, 18.071], [8.465, 7.792, 19.328], [3.079, 4.244, 21.573], [7.728, 10.491, 14.216], [1.832, 0.754, 23.161], [9.379, 3.947, 17.766], [4.074, 9.512, 19.819], [9.425, 1.045, 17.672], [7.173, 2.305, 19.421], [5.259, 5.972, 17.869], [0.685, 2.502, 23.583], [5.608, 4.25, 21.769], [4.522, 0.836, 15.851], [2.767, 4.524, 19.351], [4.503, 6.002, 22.051], [0.359, 4.25, 21.771], [5.947, 6.007, 23.574], [10.488, 4.869, 15.312], [6.763, 4.596, 18.252], [3.091, 7.754, 21.569], [5.606, 0.756, 21.769], [4.49, 2.504, 22.06], [1.884, 2.71, 19.541], [3.066, 0.957, 19.516], [4.313, 6.003, 19.815], [5.948, 9.501, 23.575], [4.22, 7.761, 17.644], [5.618, 7.754, 21.757], [9.67, 2.518, 19.934], [7.085, 0.755, 23.152], [4.21, 4.224, 18.001], [4.502, 9.504, 22.053], [0.764, 10.35, 16.849], [3.128, 2.505, 23.542], [5.469, 9.275, 18.238], [8.329, 4.243, 21.565], [8.354, 4.122, 19.427], [0.695, 6.006, 23.578], [2.797, 10.376, 16.204], [3.136, 9.505, 23.525], [6.523, 1.926, 16.579], [0.359, 0.757, 21.77], [3.078, 0.766, 21.574], [5.631, 2.705, 18.225], [1.539, 4.288, 17.53], [1.834, 4.249, 23.16], [8.379, 2.504, 23.533], [9.375, 7.232, 17.544], [0.369, 7.753, 21.76], [8.969, 5.919, 13.322], [8.342, 7.754, 21.56], [8.571, 0.741, 19.437], [0.936, 6.303, 17.127], [9.525, 9.444, 19.927], [0.695, 9.5, 23.576], [4.118, 2.788, 15.709], [1.338, 0.473, 18.64], [7.647, 7.449, 15.548], [7.787, 0.301, 16.228], [4.542, 0.272, 13.945], [2.88, 6.613, 13.961], [2.35, 4.449, 12.488], [6.572, 7.434, 18.689], [4.555, 0.842, 18.05], [5.003, 7.845, 10.48], [6.211, 8.616, 14.044], [3.057, 7.673, 19.547], [4.396, 2.499, 19.955], [9.148, 5.984, 19.905], [1.656, 3.514, 15.308], [2.406, 6.509, 15.927], [2.938, 8.373, 16.198], [7.977, 4.243, 15.72]]}, "structure_after_r2SCAN": {"cell_angstrom": [10.5, 10.5, 29.0], "elements": "O Si O O O O Si O O O Si O O O Si O O Si O Si O Si O O O Si O Si Si O Si Si O O O O Si O O O O O Si O O O O O Si Si Si Si O O O O O O O O Si O O Si Si Si O O Si O Si O Hf O O O Hf Hf Hf O O O Hf Hf O O O Hf Hf O O Hf O O O O Hf O O Hf Hf Hf O O O O O O Hf O Hf O O O O O Hf O Hf Hf O Hf O Hf O O O O O O Hf O Hf O O O O O Hf Hf O O O O O Mg O Mg Mg O O O Sr Mg O O Mg O Mg Sr", "tags": "1010111101100101101110101000101111011100001000010010101001000001011011002222222111221221121211111221122211222111212121212121212122112212121112111111111111111111", "positions_angstrom": [[5.441, 5.394, 15.673], [9.276, 6.598, 9.134], [3.297, 8.672, 14.134], [2.996, 5.014, 5.417], [6.139, 2.28, 11.3], [10.299, 7.538, 14.901], [8.447, 1.029, 13.075], [1.92, 0.412, 13.193], [1.563, 6.036, 7.148], [8.832, 6.366, 10.659], [0.95, 1.651, 12.707], [9.256, 2.443, 7.701], [2.486, 1.594, 9.141], [5.85, 9.945, 16.169], [8.118, 1.306, 7.59], [5.901, 10.272, 10.595], [9.396, 9.675, 16.071], [5.619, 5.34, 8.688], [4.013, 6.311, 12.345], [4.555, 9.4, 10.491], [5.638, 3.884, 13.528], [3.418, 9.474, 7.671], [3.185, 4.766, 14.218], [8.483, 7.932, 8.615], [1.387, 3.045, 13.355], [4.455, 5.193, 6.12], [5.246, 6.572, 5.757], [1.819, 4.564, 6.484], [4.61, 4.299, 14.764], [4.248, 5.209, 7.778], [3.27, 10.049, 13.258], [1.655, 2.732, 9.998], [1.147, 6.143, 13.017], [2.6, 3.763, 10.72], [0.328, 7.123, 9.08], [6.649, 6.778, 12.17], [9.075, 8.1, 15.863], [0.817, 1.813, 11.097], [0.644, 3.569, 8.988], [4.739, 2.2, 7.834], [10.146, 8.079, 6.706], [4.772, 8.794, 7.095], [8.021, 5.9, 11.944], [6.522, 4.073, 8.169], [7.016, 1.912, 6.556], [3.622, 9.763, 9.274], [6.17, 6.789, 8.216], [3.658, 9.578, 11.789], [5.922, 2.996, 7.078], [5.887, 7.631, 6.842], [6.889, 1.033, 10.535], [8.675, 8.676, 7.19], [10.024, 1.138, 13.323], [8.685, 10.321, 7.239], [8.156, 0.699, 11.504], [0.257, 4.085, 6.381], [2.465, 3.141, 7.005], [7.797, 2.524, 13.422], [2.119, 8.528, 7.524], [7.323, 1.287, 9.005], [10.026, 3.853, 7.835], [3.101, 0.407, 6.938], [5.366, 3.873, 5.818], [5.186, 6.55, 11.333], [0.922, 7.451, 7.587], [6.687, 3.253, 12.463], [7.546, 4.392, 11.726], [9.201, 5.213, 8.235], [10.414, 6.14, 14.012], [5.427, 5.34, 10.277], [3.167, 1.871, 7.686], [7.318, 8.254, 6.352], [9.758, 2.719, 21.854], [8.403, 9.723, 23.314], [3.152, 6.218, 23.324], [8.403, 6.218, 23.315], [9.771, 6.218, 21.847], [7.101, 4.466, 22.953], [9.77, 9.72, 21.845], [1.778, 6.451, 18.9], [1.008, 2.064, 16.16], [7.318, 10.048, 18.585], [1.856, 7.968, 22.954], [7.108, 7.969, 22.945], [1.289, 8.623, 17.191], [8.344, 0.983, 21.364], [5.953, 2.721, 23.382], [0.444, 2.812, 17.914], [8.489, 8.006, 19.136], [3.094, 4.461, 21.373], [7.727, 10.548, 14.101], [1.848, 0.971, 22.961], [9.409, 4.143, 17.582], [4.097, 9.716, 19.644], [9.435, 1.237, 17.487], [7.199, 2.517, 19.227], [5.289, 6.166, 17.68], [0.7, 2.719, 23.383], [5.623, 4.466, 21.569], [4.546, 0.999, 15.703], [2.805, 4.708, 19.173], [4.518, 6.219, 21.851], [0.375, 4.466, 21.571], [5.963, 6.224, 23.374], [10.523, 5.073, 15.242], [6.788, 4.795, 18.052], [3.107, 7.971, 21.369], [5.622, 0.973, 21.569], [4.506, 2.72, 21.86], [1.917, 2.895, 19.375], [3.084, 1.158, 19.324], [4.342, 6.204, 19.633], [5.964, 9.717, 23.375], [4.237, 7.951, 17.481], [5.633, 7.97, 21.557], [9.694, 2.725, 19.742], [7.101, 0.972, 22.952], [4.233, 4.432, 17.808], [4.518, 9.72, 21.853], [0.775, 10.525, 16.698], [3.144, 2.722, 23.342], [5.492, 9.454, 18.077], [8.345, 4.46, 21.365], [8.377, 4.334, 19.219], [0.711, 6.222, 23.378], [2.819, 10.547, 16.076], [3.152, 9.722, 23.325], [6.561, 2.094, 16.418], [0.374, 0.973, 21.57], [3.093, 0.982, 21.374], [5.656, 2.902, 18.037], [1.566, 4.469, 17.39], [1.85, 4.466, 22.96], [8.395, 2.721, 23.333], [9.391, 7.392, 17.356], [0.385, 7.97, 21.56], [8.938, 5.931, 13.289], [8.358, 7.971, 21.36], [8.583, 0.944, 19.246], [0.927, 6.464, 17.0], [9.558, 9.655, 19.734], [0.71, 9.716, 23.376], [4.177, 2.954, 15.596], [1.342, 0.67, 18.485], [7.648, 7.606, 15.398], [7.799, 0.466, 16.072], [4.542, 0.419, 13.809], [2.851, 6.762, 13.854], [2.338, 4.577, 12.372], [6.598, 7.629, 18.502], [4.578, 1.039, 17.88], [5.04, 7.876, 10.443], [6.178, 8.724, 13.911], [3.069, 7.87, 19.353], [4.413, 2.715, 19.762], [9.171, 6.194, 19.714], [1.662, 3.698, 15.193], [2.392, 6.679, 15.81], [2.926, 8.537, 16.083], [7.99, 4.425, 15.549]]}, "run_times": ["melt and quench of 2 cells with the learned potential PET-MAD, 64 runs (160 atoms): 2,382 to 5,599 s each on 4 vCPUs (AMD EPYC, Intel Xeon).", "r²SCAN relaxation, 128 runs (160 atoms): 110 to 929 s each on 16 vCPUs (AMD EPYC, Intel Xeon).", "HSE06 single point, 4 runs (160 atoms): 426 to 671 s each on 16 vCPUs (AMD EPYC)."]}